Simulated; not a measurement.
{"formula": "PdBiSb", "space_group": "Pmn2_1", "property": "Bader charges", "method": {"name": "r²SCAN+rVV10, with Bader's analysis of the density", "program": "our DFT code", "known_error": "In our tests on over 100 crystals, our DFT code's and VASP's mean charges of an element differed by 0.01 e in the median, and by about 0.3 e at most, in perchlorates, where our DFT code's match a calculation with all the electrons."}, "notes": ["A Bader charge is not an oxidation state: in a salt it's usually smaller, and in an alloy it also counts how the atoms share the space.", "Our own script averages the atoms' charges, and gives any maximum of the density on a bond between two like atoms of a non-metal or metalloid to those atoms.", "Electrons between the atoms, as in an electride, count as an atom's unless the density has a maximum there.", "The values leave out spin–orbit coupling."], "values": {"mean_charges_e": {"Pd": -0.55, "Bi": 0.33, "Sb": 0.22}, "mean_basin_volumes_Å3": {"Pd": 20.4, "Bi": 27.8, "Sb": 26.6}}, "structure": {"cell": {"a": 4.098, "b": 5.436, "c": 6.723}, "sites": [["Pd", "2a", 0, 0.2328, 0], ["Bi", "2a", 0, 0.4639, 0.3644], ["Sb", "2a", 0, 0.0363, 0.6398]], "relaxed_in": "r²SCAN+rVV10", "starting_structure": "a calculated one from the Alexandria database"}, "ground_state": {"method": "r²SCAN+rVV10", "program": "our DFT code", "energy_above_hull_meV_per_atom": 17, "magnetic_order": "none"}, "run_times": {"this_property": ["Our DFT code, r²SCAN+rVV10 single point with Bader charges (6 atoms, 600 k-points): 57 s on 4 vCPUs (Intel Xeon)."]}}